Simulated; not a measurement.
{"formula": "EuH2", "space_group": "P6_3/mmc", "property": "magnetic ordering temperature, exchange couplings and magnons", "method": {"name": "r²SCAN+U (U = 5.4 eV on Eu) linear response, with a classical Monte Carlo", "program": "The DFT code and UppASD 6.0.2"}, "notes": ["The spins are turned slightly, with all the electrons free to relax, and the energy is mapped on E = −Σ J e·e over pairs of unit vectors, so a positive J favours parallel spins.", "The Curie–Weiss temperature is much rougher than an ordering temperature, and can have the wrong sign where couplings compete.", "A coupling's neighbours are the number of such pairs that an atom of its first site has, on average.", "The remaining notes are on the crystal's structure and ground state.", "r²SCAN can make the volume of a compound of divalent Eu 5% too small.", "r²SCAN can choose the wrong magnetic order in a metal."], "caution": "The crystal's structure or ground state is in some doubt; see the notes after the results.", "structure": {"cell": {"a": 3.989, "c": 5.469}, "sites": [["Eu", "2c", "1/3", "2/3", 0.25], ["H", "2a", 0, 0, 0], ["H", "2d", "1/3", "2/3", 0.75]], "relaxed_in": "r²SCAN", "starting_structure": "a calculated one from the Open Quantum Materials Database"}, "values": {"curie_temperature_K": 64, "mean_field_temperature_K": 87, "curie_weiss_temperature_K": 87, "model_keeps_the_order": true, "magnon_bandwidth_meV": 13, "mean_spins_with_what_they_induce_μB": {"Eu": 7.0}, "chief_couplings": [{"pair": "Eu–Eu", "distance_Å": 3.58, "neighbours": 6, "J_meV": 3.77}, {"pair": "Eu–Eu", "distance_Å": 3.99, "neighbours": 6, "J_meV": -0.25}, {"pair": "Eu–Eu", "distance_Å": 5.47, "neighbours": 2, "J_meV": 0.71}, {"pair": "Eu–Eu", "distance_Å": 6.77, "neighbours": 12, "J_meV": -0.1}]}, "measured": ["Measured on EuH2 (PbCl2 type, Pnma): Curie temperature 18 K.", "Measured on EuH2 (Pnma): Curie temperature 17.8 K.", "Measured on EuH2 (Pnma): Curie-Weiss temperature 25 K (polycrystal, inverse susceptibility)."], "ground_state": {"method": "r²SCAN", "program": "dft", "energy_above_hull_meV_per_atom": 35, "magnetic_order": "ferromagnetic"}, "notes_on_the_results": {"notes": ["Europium's couplings are weak, so they can be sensitive to the PAW data, to the U, and to the orbitals on which that acts, which here are orthogonalised pseudo-atomic ones.", "In this calculation it is a metal.", "All of one atom's couplings add up to: Eu +22.6 meV. The model fades them out between 7 and 14 Å, and each sum is of the faded ones, though the chief couplings are given whole.", "In the model this order is stable against every small turn, so no spiral, canting or other order lies lower.", "The magnons are from linear spin-wave theory without anisotropy, and the stiffness D of ħω = Dq² is 14 meV Å², the geometric mean of three principal values that run from 9.9 to 27. That is an exchange stiffness A of 1.0 pJ/m. But that isn't given as a value, since its k-mesh doesn't give the distant couplings on which a metal's long waves depend. The higher magnons would be broadened by the electrons' spin flips.", "The response is on a k-mesh of 486 points, with a smearing of 0.05 eV. The DFT code warned that this mesh is coarse for partly filled bands, so the couplings may be far off.", "The remaining notes are on the crystal's structure and ground state.", "The crystal lies 35 meV per atom above another structure of this formula, a measured one (COD 1521434) in space group Pnma.", "r²SCAN puts europium's filled 4f states too high, which often closes a gap, and then makes its magnetic order unreliable. In that functional the crystal's electrons nearly fill whole bands, so the real one may well be a semiconductor."]}, "run_times": {"this_property": ["r²SCAN+U single point (6 atoms, 245 k-points, spin-polarised, light settings): 6 s on 4 vCPUs (AMD EPYC).", "r²SCAN+U single point with exchange couplings (6 atoms, 486 k-points, spin-polarised): 5.8 min on 4 vCPUs (Intel Xeon).", "UppASD, classical Heisenberg Monte Carlo temperature scan with the model's ground state and spin waves (2 spins and 298 couplings per cell, supercells of some thousands of spins): 4.4 min on 2 vCPUs (AMD EPYC).", "Together these used 32 vCPU-minutes."]}}